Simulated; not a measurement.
{"formula": "MgIn2S4", "space_group": "Pnma", "property": "orbital make-up of the electronic states", "method": {"name": "r²SCAN, with Löwdin's projections of the states", "program": "our DFT code", "known_error": "In our tests on 61 crystals, our DFT code and VASP agreed within 0.05 eV on a centre and 1 point on a share nine times in ten, but another choice of orbitals often changes a share by 10 to 60% of itself, and typically moves a centre by 0.1 eV, or by 0.3 for an early metal's d and 0.7 for a metal's p."}, "notes": ["Our DFT code projects the states on free atoms' orbitals, made orthogonal by Löwdin's method, and our own script averages over energy, so counts and shares are approximate.", "A shell's centre is the mean energy of the middle 80% of its filled states, over all its element's atoms, and its marks are the means around their 10% and 90% points. Its count includes its share of the bonds, so a formally empty shell has one too.", "Energies are from the valence-band top, and states are counted down to −17 eV. A shell may have gaps between its marks, so its centre is a mean and needn't be a level. Weight in a distant band can pull a mark far out, and the centre too.", "The shares of the highest filled and the lowest empty state are means over any states that are degenerate with them. Those within 0.3 eV can differ, since a flatter band nearby can outweigh that state.", "The rest of the states lies in shells that aren't named, such as most elements' outer s, or in no orbital, as between the atoms. At the lowest empty state it is so large that the named shells are a poor description. Most metals' empty p shells aren't projected on, so their neighbours' counts and shares take in part of that weight.", "These states are calculated without spin–orbit coupling, which would split In 5p.", "The remaining notes are on the crystal's structure and ground state.", "The gap in r²SCAN is typically 20 to 30% too narrow, by our tests."], "structure": {"cell": {"a": 12.9, "b": 7.681, "c": 6.367}, "sites": [["Mg", "4c", 0.2283, 0.25, 0.4926], ["In", "4a", 0, 0, 0], ["In", "4c", 0.4031, 0.25, 0.9254], ["S", "4c", 0.0762, 0.25, 0.7515], ["S", "4c", 0.4048, 0.25, 0.3054], ["S", "8d", 0.1689, 0.001, 0.2354]], "relaxed_in": "r²SCAN", "starting_structure": "a calculated one from the Alexandria database"}, "values": {"filled_shells": {"In 5s": {"electrons_per_atom": 0.9, "centre_eV": -5.89, "lower_mark_eV": -12.6, "upper_mark_eV": -3.3}, "In 5p": {"electrons_per_atom": 1.5, "centre_eV": null, "lower_mark_eV": null, "upper_mark_eV": -1.3}, "S 3p": {"electrons_per_atom": 4.9, "centre_eV": -1.93, "lower_mark_eV": -4.5, "upper_mark_eV": -0.5}}, "shares_within_0.3_eV_of_the_valence_band_top_percent": {"S 3p": 96, "In 5p": 1, "the rest": 3}, "shares_within_0.3_eV_of_the_conduction_band_bottom_percent": {"In 5s": 43, "S 3p": 19, "In 5p": 4, "the rest": 33}, "shares_of_the_highest_filled_state_percent": {"S 3p": 98, "the rest": 2}, "shares_of_the_lowest_empty_state_percent": {"In 5s": 45, "S 3p": 13, "In 5p": 3, "the rest": 40}}, "ground_state": {"method": "r²SCAN", "program": "our DFT code", "energy_above_hull_meV_per_atom": 27, "magnetic_order": "none"}, "notes_on_the_results": {"notes": ["Part of In 5p lies far down, among the s bands, which pull its lower mark down to −12.5 eV, and can pull its centre too, which comes out at −5.73 eV, so neither is given as a value.", "The remaining notes are on the crystal's structure and ground state.", "The crystal lies 27 meV per atom above another structure of this formula, one from the Materials Project in space group Fd-3m."]}, "run_times": {"this_property": ["Our DFT code, r²SCAN single point with density of states (28 atoms, 48 k-points, 360-point k-mesh for the density of states): 87 s on 16 vCPUs (Intel Xeon)."]}}